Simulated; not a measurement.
{"formula": "Sr3Al2MoO9", "space_group": "P-3m1", "property": "relaxed structure and formation energy", "method": {"name": "r²SCAN", "program": "dft", "known_error": "On oxides and halides in our tests, it missed measured formation enthalpies by 0.07 eV per atom and volumes by 1% on average. Its competing phases and elements may have used any of our builds. Put on one zero, their energies agreed within 0.13 meV per atom in nine of ten, but about one magnetic run in fifty ended in another state."}, "notes": ["A learned potential took the relaxation's first steps, and DFT finished it. No distortion of lower symmetry was looked for, except any that an order of spins or orbitals brings, so the crystal may be unstable against one.", "The hull is built from a list of measured and predicted phases of these elements, in the same method. Most of those were relaxed by a learned potential and then loosely by DFT, which in a few left the potential's cell as it was.", "In our tests the cohesive energies of 22 transition metals missed by 0.4 eV per atom on average, and a compound carries its elements' errors in proportion.", "A label such as Sr1 counts that element's sites, in the structure's order.", "The formation energy is relative to fcc Sr (ferromagnetic in r²SCAN, unlike the real metal; the moments lower that metal by about 8 meV per Sr atom), fcc Al, bcc Mo and O₂ molecules.", "Our list of phases has no other structure of this formula, so none was compared.", "The gap in r²SCAN is typically 20 to 30% too narrow, by our tests."], "values": {"formation_energy_eV_per_atom": -3.066, "energy_above_hull_meV_per_atom": 2, "cohesive_energy_eV_per_atom": 5.98, "band_gap_eV": 1.68, "gap_is_direct": false, "least_direct_gap_eV": 1.77, "density_g_per_cm3": 5.44, "volume_Å3_per_atom": 11.32, "magnetic_order": "none", "dimensions_of_bonding": 3, "is_polar": false, "nearest_neighbours_Å": {"Al–O": 1.85, "Mo–O": 1.92, "Sr–O": 2.63}, "neighbours": {"Sr1": "12 O (6 at 2.71 and 6 at 2.73 Å) [SrO₁₂ cuboctahedron]", "Sr2": "12 O (3 at 2.63, 6 at 2.71 and 3 at 2.80 Å) [SrO₁₂ cuboctahedron]", "Al": "6 O (3 at 1.85 and 3 at 2.00 Å) [AlO₆ octahedron, angles 85 to 94°]", "Mo": "6 O at 1.92 Å [MoO₆ octahedron]", "O1": "2 Al at 1.85 Å (180° apart) and 4 Sr (2 at 2.63 and 2 at 2.71 Å)", "O2": "1 Mo at 1.92 Å, 1 Al at 2.00 Å (Mo–O–Al 176°) and 4 Sr (2 at 2.71, 1 at 2.73 and 1 at 2.80 Å)"}, "shortest_distances_of_other_pairs_Å": {"Sr–Al": 3.1, "Sr–Mo": 3.34, "Al–Al": 3.7, "Sr–Sr": 3.78, "Al–Mo": 3.92}, "lowest_mixture_of_other_formulas": [{"formula": "Sr3Al4O9", "space_group": "P-1", "share_of_atoms": 0.533, "formation_energy_eV_per_atom": -3.296, "structure_is_by_analogy": true}, {"formula": "SrMoO4", "space_group": "I4_1/a", "share_of_atoms": 0.3, "formation_energy_eV_per_atom": -2.772, "structure_is_from": "the Materials Project"}, {"formula": "Sr3MoO6", "space_group": "P1", "share_of_atoms": 0.167, "formation_energy_eV_per_atom": -2.873, "structure_is_by_analogy": true}], "energy_above_that_mixture_meV_per_atom": 2}, "structure": {"cell": {"a": 5.422, "c": 6.67}, "sites": [["Sr", "1a", 0, 0, 0], ["Sr", "2d", "1/3", "2/3", 0.3167], ["Al", "2d", "1/3", "2/3", 0.8526], ["Mo", "1b", 0, 0, 0.5], ["O", "3e", 0.5, 0, 0], ["O", "6i", 0.167, 0.833, 0.6651]], "relaxed_in": "r²SCAN", "before_relaxation": {"source": "a calculated one from the Alexandria database", "space_group": "P-3m1", "cell": {"a": 5.485, "c": 6.753}, "sites": [["Sr", "1a", 0, 0, 0], ["Sr", "2d", "1/3", "2/3", 0.3153], ["Al", "2d", "1/3", "2/3", 0.8533], ["Mo", "1b", 0, 0, 0.5], ["O", "3e", 0.5, 0, 0], ["O", "6i", 0.1676, 0.8324, 0.6661]]}}, "notes_on_the_results": {"notes": ["Through its 12 O, Sr1 shares faces with 6 Sr, 6 Al and 2 Mo, and corners with 12 Sr. Through its 12 O, Sr2 shares faces with 6 Sr, 5 Al and 3 Mo, and corners with 12 Sr. Through its 6 O, Al shares faces with 8 Sr, and corners with 3 Al (Al–O–Al 180°) and 3 Mo. Through its 6 O, Mo shares faces with 8 Sr, and corners with 6 Al.", "The relaxed crystal is itself among the listed phases, one from Alexandria.", "No moments survive from a start with parallel spins.", "The band gap is indirect, from A to Γ. The least direct gap lies at Γ."]}, "run_times": {"relaxation_and_ground_state": ["The learned potential PET-MAD, first guess at the structure, which DFT may not use (15 atoms): 12 s on 4 vCPUs (AMD EPYC).", "r²SCAN single point, 2 runs (15 atoms): 9 s (288 k-points) and 10 s (72 k-points, spin-polarised) on 4 vCPUs (AMD EPYC).", "r²SCAN relaxation (15 atoms, 72 k-points, 8 steps): 12 s on 4 vCPUs (AMD EPYC).", "r²SCAN single point with band energies, 2 runs (15 atoms, 72 k-points): 7 s (bands at 8 k-points) and 12 s (bands at 60 k-points) on 4 vCPUs (AMD EPYC).", "Together these used 4.1 vCPU-minutes."]}}